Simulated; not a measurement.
{"formula": "NdPt4In", "space_group": "F-43m", "property": "shifts of the vibrations at Γ with pressure", "method": {"name": "harmonic modes at Γ, from force constants by perturbation theory in r²SCAN, in cells with 2% less and more volume, with the shape and atoms relaxed", "program": "Our DFT code, with our own scripts for the modes and their slopes", "known_error": "In our only test on a metal, Sb, the slope was nearly twice the measured one, while in 14 insulators without moments, half of 62 measured slopes, all under 10 cm⁻¹ per GPa, were met within 0.4."}, "notes": ["A Grüneisen parameter is −d ln ν/d ln V, and a slope is that times the frequency over the bulk modulus, both at zero pressure and 0 K.", "A line whose frequency is imaginary or zero is given no shift.", "In our tests, two codes' Grüneisen parameters differed by up to 0.15 for lines above 170 cm⁻¹, and mostly by up to 0.4 for those from 90 to 150, and none under 90 was compared. For a line near 90 cm⁻¹ that pressure softens fast, they were −5.9 and −4.4.", "In our tests on 20 non-magnetic metals in r²SCAN, 1.5 times the k-points along each axis changed the highest line's Grüneisen parameter by 3% or less in 18, and by 10 and 14% in the other two.", "A negative frequency is an imaginary one.", "The k-points can move a metal's low modes far: in our tests a denser mesh raised one by half in one metal, and made a large imaginary one real in another.", "Our tests of these vibrations against measurement had no crystal with a partly filled 4f shell in the core.", "The values leave out spin–orbit coupling.", "The remaining notes are on the crystal's structure and ground state.", "Nd is calculated as trivalent, with its 4f electrons held in the core, so their moment and levels are left out. Its PAW file is pslibrary's, regenerated with an added f projector that was set by agreement with VASP.", "The ground state's values with spin–orbit coupling are our DFT code's without it, plus the changes that VASP finds in r²SCAN, since our DFT code can't add it with our PAW files that hold 4f electrons in the core."], "caution": "Some of these results are doubtful; see the notes after them.", "values": {"highest_mode_slope_cm-1_per_GPa": 3.3, "highest_mode_gruneisen_parameter": 2.46, "least_gruneisen_parameter_of_modes_from_50_cm-1": 2.3, "modes": [{"frequency_cm-1": -20, "symmetry": "T1", "allowed_in": "neither Raman nor infrared", "gruneisen_parameter": null, "slope_cm-1_per_GPa": null, "kinetic_energy_and_motion": "Pt 100%"}, {"frequency_cm-1": 58, "symmetry": "T2", "allowed_in": "Raman and infrared", "gruneisen_parameter": 5.8, "slope_cm-1_per_GPa": 2.0, "kinetic_energy_and_motion": "In 65%, Pt 22%"}, {"frequency_cm-1": 123, "symmetry": "T2", "allowed_in": "Raman and infrared", "gruneisen_parameter": 2.3, "slope_cm-1_per_GPa": 1.6, "kinetic_energy_and_motion": "Nd 72%, In 24%"}, {"frequency_cm-1": 133, "symmetry": "E", "allowed_in": "Raman", "gruneisen_parameter": 2.3, "slope_cm-1_per_GPa": 1.8, "kinetic_energy_and_motion": "Pt 100%"}, {"frequency_cm-1": 171, "symmetry": "T2", "allowed_in": "Raman and infrared", "gruneisen_parameter": 2.49, "slope_cm-1_per_GPa": 2.5, "kinetic_energy_and_motion": "Pt 99%"}, {"frequency_cm-1": 227, "symmetry": "A1", "allowed_in": "Raman", "gruneisen_parameter": 2.46, "slope_cm-1_per_GPa": 3.3, "kinetic_energy_and_motion": "Pt 100%"}], "bulk_modulus_GPa": 171}, "structure": {"cell": {"a": 7.654}, "sites": [["Nd", "4a", 0, 0, 0], ["Pt", "16e", 0.6244, 0.6244, 0.6244], ["In", "4c", 0.25, 0.25, 0.25]], "relaxed_in": "r²SCAN", "starting_structure": "a calculated one from the Materials Project"}, "ground_state": {"method": "r²SCAN", "program": "our DFT code", "energy_above_hull_meV_per_atom": 0, "magnetic_order_without_4f_moments": "none"}, "notes_on_the_results": {"notes": ["If it's really a metal, free electrons largely hide the infrared lines.", "The lowest frequency is too near zero to tell whether the crystal would distort, since for such a vibration a real one under 20 cm⁻¹ can't be told from an imaginary one.", "Its harmonic spectrum, by frozen waves, has a mode of 26i cm⁻¹ at L, so the crystal may distort at 0 K, and all of this is for the undistorted structure."]}, "run_times": {"this_property": ["Our DFT code, r²SCAN relaxation in a fixed cell, 3 runs (6 atoms, 9×9×9 k-mesh): from 21 s (1 step) to 26 s (2 steps) on 4 vCPUs (Intel Xeon), summing to 70 s.", "Our DFT code, r²SCAN DFPT Γ-point phonons with their ground state, 3 runs (6 atoms, 9×9×9 k-mesh): 2.9 to 5.1 min each on 16 vCPUs (Intel Xeon), summing to 12 min.", "Together these used 3.2 vCPU-hours."]}}